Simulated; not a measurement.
{"title": "A matched pair for the selective deposition of Ir: Ir(MeCp)(chd), with SiMe₃(NMe₂) as the inhibitor, on Ru(0001) and on SiO₂", "precursor": "Ir(MeCp)(chd) [(1,3-cyclohexadiene)(methylcyclopentadienyl)iridium]", "inhibitor": "SiMe₃(NMe₂) [(dimethylamino)trimethylsilane]", "co-reactant": "H₂ [hydrogen]", "series": ["Selective deposition: each precursor, after SiMe₃(NMe₂) [(dimethylamino)trimethylsilane], on two surfaces. The first is bare Ru(0001), and the second is amorphous SiO₂ with 4.1 OH per nm²"], "method": "Plane-wave PAW DFT, on periodic slabs. Learned potentials quenched any glass and proposed the poses and paths, and r²SCAN+rVV10 refined the lowest, so it gives the structures, bond lengths and charges. The other functionals' energies are single points on those structures, with hybrids only where the slab has a gap. A lower pose or path may exist, and only a few sorts of first reaction were searched. On a layer those were up to three sorts at what is left of the surface, and one attack on the inhibitor.", "known_errors": "Such calculations failed our test of whether they predict a measured selectivity. A kinetic rule, which we fixed beforehand, turned their energies into a call of growth on one surface, on the other, or with no selectivity. It was right for 22 of 50 published cases (44%), where always saying “no selectivity” is right for 25. Of the 25 selective cases it got 6 and had 3 backwards, and it called 9 of the other 25 selective. Where all the functionals agreed it was right for 19 of 38. On 24 further cases it got 11, as does that same guess. This tests the slabs, the energies and that rule together, and says nothing of any one energy's accuracy. The simpler comparisons of rates that are given here weren't tested themselves, and neither they nor the methods' agreement should be read as a forecast of whether or where a film grows. Each surface is one small, ideal patch, which is taken to stay as it is. A rate is that of the most reactive site that was found, however scarce, so a face with few such sites can seem as reactive as one with many. Steps, grain boundaries, dirt, later reactions, the precursor's decomposition in the gas and the growth of nuclei are left out, so a ratio of first steps' rates isn't a film's selectivity. This method's transition states missed our check against measurements: r²SCAN+rVV10 put 18 of 19, mostly of small molecules on silicon and metals, lower against the gas than experiments do, and was off by 0.38 eV on average (76% of their mean size, or 3.7 decades in a rate at 250 °C), and rev-vdW-DF2 by 0.30 eV (59%). A second check judged r²SCAN+rVV10's mean errors by pass marks that we fixed beforehand. Its measurements are mostly of small molecules, and its desorptions mostly of weakly bound ones, near 200 K. The 55 free-energy barriers to desorption from metals were 22% off, mostly too high, which passes, but is no better than guessing one value for all (rev-vdW-DF2 was 30% off, mostly too low, and misses). Without Au and Ag r²SCAN+rVV10's error is 32%, which would miss. The 31 on bare oxides and graphite were 18% off, which passes (rev-vdW-DF2 was 29% off, and misses). The 20 prefactors of desorption were 1.5 decades off, mostly too high, which only just passes, but is no better than guessing one value for all. The 16 free-energy barriers to a first reaction on metals were 26% off, mostly too low, which misses (rev-vdW-DF2 was 26% off, mostly too low, and misses). The 14 free-energy barriers to a layer's decomposition on metals were 51% off, mostly too high, which misses, and is no better than guessing one value for all (rev-vdW-DF2 was 50% off, and misses). The worst was four times too high, in a perfect layer that left its fragments no free site, and 3 more layers gave no value. The 10 chances that a precursor reacts at a collision were 4.2 decades off, too high in 8, which misses, and is no better than guessing one value for all (rev-vdW-DF2 was 4.0 decades off, too high in 8, and misses). About half of those references are our estimates from the dose that saturates a face, whereas the calculation is for its best site. The 12 chances that H₂ or CH₄ reacts at a collision with a metal were 1.6 decades off, too high in 12, which passes (rev-vdW-DF2 was 1.0 decades off, too high in 10, and passes). The 43 full layers' densities were 27% off, which misses. On metals the outcome was right for 42 of 43 molecules that react on heating, and 18 of 27 that leave whole, which misses. Another 5 of its slowest cases hadn't ended. No rate was checked for a precursor of Mo, Ru or Hf, on a native oxide, or for any precursor on a layer. The SiO₂ slab isn't in its lowest form. The values here count from the slab as it was prepared, unless they say otherwise.", "definitions": "Energies are electronic ones, in eV, with no zero-point term. A binding energy, a top and a reaction energy count from the surface and the molecule apart, and are negative where they lie lower. A reaction's top is its highest saddle, or what stands in for one, and its products may lie higher still. Its barrier is that top above the whole molecule's bound state, as it's given. No barrier was searched between that state and the gas or a path's start, so the desorption barrier is taken as the binding's size. A reaction's values are those of the site where its path was followed, and its product may lie lower at another. A table of the fastest reaction's rates takes each method's own fastest at each temperature. But on a layer each reaction's way in from the gas was followed too, and gives the top where it's the harder step. A layer's loss counts from the intact layer, with any co-reactant apart. It's that of one of the better-held molecules, so a weaker one may go sooner, and the last ones later. A method that has no value for it is given r²SCAN+rVV10's in the fates. Those and the uptakes are a freshly dosed layer's, before any co-reactant. A star marks what is bound to the surface, and ·H a molecule or ligand that has taken up a hydrogen.", "rates": {"about": "Rates are by transition-state theory, from each named method's energies on r²SCAN+rVV10's structures, with a value for each temperature. The spread is the range of the methods' logarithms. rev-vdW-DF2 and optB88-vdW are close kin, so their agreement shows little. Gases are ideal, with their translation, rigid rotation, symmetry number and spin. Calculated vibrations are r²SCAN+rVV10's harmonic ones, of the whole molecule and of the surface's light atoms that it engages. A small imaginary one counts as real, and any under 50 cm⁻¹ is raised to that. Estimated vibrations come from a rule of ours, which turns a gas's rigid motions into soft vibrations and is fitted to calculated ones, so their prefactors are only typical ones. On 919 calculated states, most of them outside that fit, it misses the free energy's thermal part by 12% on average (about 13-fold in a rate at 280 °C), and by far more with bulky ligands, so it's shifted to match a like calculated state where there is one. For a bulky precursor that is bonded or reacting on an insulator's layer, that shift instead comes from fits of ours to how tightly its structure is held, made on about 4,000 calculated states. With each face left out in turn, they miss those states' thermal part by 5% on average (about threefold in a rate at 250 °C). They're less sure in the most crowded states, and at a top that is no saddle. On a conductor's layer the same fits are used, and are less sure, since they were made on insulators. They're corrected there by half of their mean miss on the clean face, for that precursor or else for others. Every site is taken to cover 0.2 nm², to match the calculated one, to ignore its neighbours and to trap each molecule that strikes it while it's empty. Desorption follows from that by detailed balance. “At once” marks a constant over kT/h, about 10¹³ s⁻¹, where this theory fails and no spread is given. A reaction's rate is how fast an unreacted site is converted for good, if that were its only reaction. A product can fall back until its by-product leaves, or until a further step uses it up, which is assumed to take a second. Only the time that a site spends unreacted is counted, so a rate can exceed that step's. A layer's group that leaves as a molecule counts as lost only once it's in the gas. An H atom that splits off an arriving molecule on a metal is assumed not to return. The rate includes the wait for a molecule, so it can't exceed the collisions, and methods that all reach that limit may still differ on the barrier. Tunnelling, other conformers and a weakly bound molecule's free gliding are left out, so the spread isn't the whole error. These are single steps on an ideal face, and not rates of growth.", "celsius": [150, 250, 350], "pressures_Pa": {"precursor": 10, "inhibitor": 100, "co-reactant": 100}}, "surfaces": {"Ru(0001)": {"is": "bare Ru(0001)", "work_function_eV": {"r²SCAN+rVV10": 5.15}}, "SiO₂": {"is": "amorphous SiO₂ with 4.1 OH per nm²", "note": "This is one patch of 1.5 nm² of one glass, whose sites differ from each other and from other patches'. It has strained small rings, and hollows about 5 Å deep.", "slab's_band_edges_from_the_vacuum_eV": {"r²SCAN+rVV10": {"highest_filled": -8.15, "lowest_empty": -1.93}, "HSE06-D3(BJ)": {"highest_filled": -9.09, "lowest_empty": -1.75}}}}, "precursor_on_the_clean_surfaces": {"Ru(0001)": {"doubts": ["Some of these results are doubtful; see the notes after them."], "whole_molecule": {"shortest_distances_Å": {"its Ir to the face's Ru": 2.46, "its C to the face's Ru": 2.14}, "its_most_stretched_bond": "Ir–C, by 65%", "bader_charge_of_the_bound_molecule_e": -0.85, "binding_energy_eV": {"r²SCAN+rVV10": -3.72, "rev-vdW-DF2": -3.16, "optB88-vdW": -2.99, "spread": "0.73 eV (20%)"}, "vibrations": "calculated"}, "fastest_reaction_by_r²SCAN+rVV10_at_250_C": {"equation": "Ir(MeCp)(chd) → Ir(chd)* + MeCp*", "doubts": ["Some of these results are doubtful; see the notes after them."], "sort": "scission of its Ir–MeCp bond", "lengths_at_its_top_Å": {"Ir–C, parting": 4.82}, "bader_charge_of_the_gas's_atoms_at_its_end_e": -0.56, "vibrations": "calculated", "log10_prefactor_per_second_at_250_C": 14.2, "notes_on_the_results": {"doubts": ["One of its bonds parts where no saddle was located, so its saddle is that of another stage.", "On its path the molecule comes near its periodic image, so the values include that contact.", "Its reaction energy is that of a lower form of the product, to which no way was calculated."]}}, "other_reactions": [{"equation": "Ir(MeCp)(chd) → C₁₂H₁₄Ir* + H*, by C–H scission", "doubts": ["Some of these results are doubtful; see the notes after them."], "notes_on_the_results": {"doubts": ["On its path the molecule comes near its periodic image, so the values include that contact.", "Its reaction energy is that of a lower form of the product, to which no way was calculated."]}}, {"equation": "Ir(MeCp)(chd) → Ir(MeCp)* + chd*", "doubts": ["Some of these results are doubtful; see the notes after them."], "notes_on_the_results": {"doubts": ["One of its bonds parts where no saddle was located, so its saddle is that of another stage.", "On its path the molecule comes near its periodic image, so the values include that contact.", "Its reaction energy is that of a lower form of the product, to which no way was calculated."]}}], "notes_on_the_results": {"doubts": ["The bound molecule comes within 2.1 Å of its periodic image, so its energy includes that contact.", "The bound molecule has a bond far longer than in the gas (Ir–C, by 65%), so it's only loosely called whole. Its binding, and the barriers that count from it, are those of a molecule that has already opened or partly come apart."]}}}, "inhibitor_on_the_clean_surfaces": {"Ru(0001)": {"whole_molecule": {"shortest_distances_Å": {"its N to the face's Ru": 2.35}, "its_most_stretched_bond": "Si–N, by 5%", "bader_charge_of_the_bound_molecule_e": 0.03, "binding_energy_eV": {"r²SCAN+rVV10": -1.45, "rev-vdW-DF2": -1.1, "optB88-vdW": -1.15, "spread": "0.35 eV (24%)"}, "vibrations": "calculated", "desorption": {"log10_prefactor_per_second_at_250_C": 18.7, "log10_rate_constant_per_second": {"r²SCAN+rVV10": [1.7, 5.0, 7.2], "rev-vdW-DF2": [5.9, 8.4, 10.0], "optB88-vdW": [5.3, 7.9, 9.6], "spread": [4.2, 3.4, 2.8]}}}, "fastest_reaction_by_r²SCAN+rVV10_at_250_C": {"equation": "SiMe₃(NMe₂) → C₅H₁₄NSi* + H*, by C–H scission", "doubts": ["Some of these results are doubtful; see the notes after them."], "sort": "scission of one of its C–H bonds", "lengths_at_its_top_Å": {"C–H, parting": 1.45}, "bader_charge_of_the_gas's_atoms_at_its_end_e": -0.6, "vibrations": "calculated", "log10_prefactor_per_second_at_250_C": 12.0, "notes_on_the_results": {"doubts": ["Its reaction energy is that of a lower form of the product, to which no way was calculated."]}}, "other_reactions": [{"equation": "SiMe₃(NMe₂) → SiMe₃* + NMe₂*", "doubts": ["Some of these results are doubtful; see the notes after them."], "notes_on_the_results": {"doubts": ["No path was found.", "On its path the molecule comes near its periodic image, so the values include that contact.", "Its reaction energy is that of a lower form of the product, to which no way was calculated."]}}]}, "SiO₂": {"cell": "1.45 nm², 101 atoms before the gas, 1×1 k-points and 540 eV", "whole_molecule": {"shortest_distances_Å": {"its N to the face's H": 1.61}, "its_most_stretched_bond": "Si–N, by 3%", "bader_charge_of_the_bound_molecule_e": 0.12, "binding_energy_eV": {"r²SCAN+rVV10": -1.08, "optB88-vdW": -1.3, "HSE06-D3(BJ)": -1.18}, "vibrations": "calculated", "desorption": {"log10_prefactor_per_second_at_250_C": 18.4, "log10_rate_constant_per_second": {"r²SCAN+rVV10": [6.5, 8.8, 10.3], "rev-vdW-DF2": [6.8, 9.0, 10.5], "optB88-vdW": [4.0, 6.7, 8.6], "HSE06-D3(BJ)": [5.4, 7.9, 9.6], "ωB97M-V": [6.9, 9.1, 10.6], "spread": [2.9, 2.4, 2.0]}}}, "fastest_reaction_by_r²SCAN+rVV10_at_250_C": {"equation": "O–H* + SiMe₃(NMe₂) → O–SiMe₃* + HNMe₂", "doubts": ["Some of these results are doubtful; see the notes after them."], "sort": "exchange of its NMe₂ with the face's O–H", "lengths_at_its_top_Å": {"O–H, parting": 2.16, "H–N, forming": 1.02, "Si–O, forming": 1.93}, "reaction_energy_with_the_by_product_in_the_gas_eV": {"r²SCAN+rVV10": -0.99, "rev-vdW-DF2": -0.92, "optB88-vdW": -1.02, "HSE06-D3(BJ)": -1.01, "ωB97M-V": -1.0, "spread": "0.10 eV (10%)"}, "desorption_barrier_of_the_by_product_eV": {"r²SCAN+rVV10": 0.51, "rev-vdW-DF2": 0.47, "optB88-vdW": 0.66, "HSE06-D3(BJ)": 0.54, "ωB97M-V": 0.54, "spread": "0.19 eV (37%)"}, "vibrations": "calculated", "log10_prefactor_per_second_at_250_C": 12.1, "notes_on_the_results": {"doubts": ["An approximate top stands in for its transition state, so its rate is rough.", "Its top is a saddle that a separate search of ours found, and wasn't converged again here."]}}}}, "inhibitor_layers": {"Ru(0001)": {"form": "a layer of SiC₅H₁₄N from SiMe₃(NMe₂), held by C–Ru and N–Ru bonds (SiMe₃(NMe₂) → SiC₅H₁₄N* + ½ H₂)", "molecules_in_the_cell": 3, "molecules_per_nm2": 1.9, "height_Å": 5.4, "bonds_to_the_face": {"C–Ru": {"for_each_molecule": 3.0, "mean_Å": 2.33}, "N–Ru": {"for_each_molecule": 1.0, "mean_Å": 2.34}}, "share_of_the_face_hidden_from_above": 0.8, "widest_opening_from_above_Å": 1.8, "widest_opening_with_one_missing_Å": 7.6, "energy_of_adding_the_first_eV": {"r²SCAN+rVV10": -1.65, "rev-vdW-DF2": -1.35, "optB88-vdW": -1.29, "spread": "0.36 eV (22%)"}, "loss_by_heat": {"equation": "C₅H₁₄NSi* → CH₂* + C₄H₁₂NSi*", "doubts": ["Only the scission of one of each molecule's Si–C bonds was searched. Its other bonds may part far sooner.", "Some of these results are doubtful; see the notes after them."], "vibrations": "calculated and estimated", "log10_rate_of_crossing_its_top_per_molecule_per_second": {"r²SCAN+rVV10": [10.1, 10.6, 11.0], "rev-vdW-DF2": [10.3, 10.8, 11.1], "optB88-vdW": [9.4, 10.1, 10.5], "spread": [0.9, 0.7, 0.6]}, "notes_on_the_results": {"doubts": ["By r²SCAN+rVV10 at 250 °C its product mostly falls back, so its rate of crossing is an upper limit on its decomposing by this path.", "Another proposed path, which might be lower, came to nothing in DFT.", "In C₅H₁₄NSi* → CH₂* + C₄H₁₂NSi* nothing was followed to the gas. Its products were reached by no joined path, and may still lie far above their lowest places. So the molecule may decompose nearly as fast as it crosses that top.", "Its reaction energy is that of a lower form of the product, to which no way was calculated."]}}, "loss_by_H₂": {"equation": "C₅H₁₄NSi* + H₂ → SiMe₃(NMe₂) + H*", "doubts": ["Some of these results are doubtful; see the notes after them."], "reaction_energy_with_the_by_product_in_the_gas_eV": {"r²SCAN+rVV10": 0.61, "rev-vdW-DF2": 0.45, "optB88-vdW": 0.54, "spread": "0.16 eV (26%)"}, "vibrations": "calculated", "log10_rate_per_molecule_per_second": {"r²SCAN+rVV10": [-1.6, 2.5, 4.5], "rev-vdW-DF2": [1.6, 3.6, 3.9], "optB88-vdW": [2.0, 3.4, 3.5], "spread": [3.6, 1.1, 1.0]}, "notes_on_the_results": {"doubts": ["This is of H₂'s binding. The face has rearranged under the bound molecule, in that 2 of its Ru–C and 1 of its Ru–H bonds parted. The binding includes that, and no barrier to it was searched for.", "This is of H₂'s binding. The bound molecule has a bond far longer than in the gas (H–H, by 31%), so it's only loosely called whole.", "The layer is crowded, in that its weakest molecule gains 0.4 eV less than a lone one in r²SCAN+rVV10. Any one molecule's loss can relieve that, so a fast loss may only thin the layer."]}}}, "SiO₂": {"form": "a layer of SiC₃H₉ from SiMe₃(NMe₂), held by Si–O bonds, in place of some of the face's H (SiMe₃(NMe₂) + H* → SiC₃H₉* + C₂H₇N)", "molecules_in_the_cell": 4, "molecules_per_nm2": 2.8, "height_Å": 3.1, "bonds_to_the_face": {"Si–O": {"for_each_molecule": 1.0, "mean_Å": 1.67}}, "share_of_the_face_hidden_from_above": 0.79, "widest_opening_from_above_Å": 3.2, "widest_opening_with_one_missing_Å": 5.1, "face's_protons_left_in_the_cell": {"O–H": 2}, "energy_of_adding_the_first_eV": {"rev-vdW-DF2": -0.97, "optB88-vdW": -1.11, "HSE06-D3(BJ)": -1.12}, "loss_by_heat": {"equation": "C₃H₉OSi* + H* → C₃H₁₀OSi", "doubts": ["Some of these results are doubtful; see the notes after them."], "reaction_energy_with_the_by_product_in_the_gas_eV": {"r²SCAN+rVV10": 2.16, "rev-vdW-DF2": 1.95, "optB88-vdW": 2.21, "HSE06-D3(BJ)": 2.31, "ωB97M-V": 2.17, "spread": "0.36 eV (17%)"}, "vibrations": "calculated and estimated", "log10_rate_per_molecule_per_second": {"r²SCAN+rVV10": [-5.6, -1.4, 1.1], "rev-vdW-DF2": [-3.7, -0.4, 1.9], "optB88-vdW": [-6.0, -1.5, 1.2], "HSE06-D3(BJ)": [-7.2, -2.5, 0.2], "ωB97M-V": [-5.7, -1.7, 0.8], "spread": [3.5, 2.1, 1.7]}, "notes_on_the_results": {"doubts": ["Its top has no imaginary vibration among the atoms that were moved, so it's very flat, or needs more of the face to move.", "A path with a saddle 0.28 eV lower was passed over, for its poorer product or its other stages.", "The step C₃H₉OSi* + H* → C₃H₁₀OSi uses up a cell's 2 remaining acidic H, so by itself it can take at most 2 of its 4 molecules, and only thins the layer.", "The layer is crowded, in that its weakest molecule gains 0.4 eV less than a lone one in r²SCAN+rVV10. Any one molecule's loss can relieve that, so a fast loss may only thin the layer."]}}, "loss_by_H₂": {"equation": "C₃H₉Si* + H₂ → C₃H₁₀Si + H*", "doubts": ["Some of these results are doubtful; see the notes after them."], "reaction_energy_with_the_by_product_in_the_gas_eV": {"rev-vdW-DF2": 1.13, "optB88-vdW": 1.4, "HSE06-D3(BJ)": 1.21, "ωB97M-V": 1.29}, "vibrations": "calculated", "log10_rate_per_molecule_per_second": {"rev-vdW-DF2": [-24.9, -19.4, -15.7], "optB88-vdW": [-25.6, -20.0, -16.1], "HSE06-D3(BJ)": [-25.7, -16.2], "ωB97M-V": [-27.4, -21.4, -17.4]}, "notes_on_the_results": {"doubts": ["The layer is crowded, in that its weakest molecule gains 0.4 eV less than a lone one in r²SCAN+rVV10. Any one molecule's loss can relieve that, so a fast loss may only thin the layer."]}}}}, "precursor_on_a_full_layer": {"SiO₂": {"note": "These take the layer as given, though r²SCAN+rVV10 doesn't show it to stay at 350 °C.", "cell": "1.45 nm², with 149 atoms in the slab and its layer, 1×1 k-points and a cutoff of 570 eV", "not_searched": ["The clean face's reaction Ir(MeCp)(chd) → Ir(MeCp)* + chd wasn't searched here."], "whole_molecule": {"shortest_distances_Å": {"its H to the face's O": 2.43}, "height_of_its_Ir_above_the_undisturbed_layer's_highest_heavy_atom_Å": 1.5, "bader_charge_of_the_bound_molecule_e": 0.0, "binding_energy_eV": {"r²SCAN+rVV10": -0.63, "rev-vdW-DF2": -0.53, "optB88-vdW": -0.84, "HSE06-D3(BJ)": -0.68, "ωB97M-V": -0.76, "spread": "0.31 eV (49%)"}, "vibrations": "estimated", "desorption": {"log10_rate_constant_per_second": {"r²SCAN+rVV10": [12.1, "at once", "at once"], "rev-vdW-DF2": ["at once", "at once", "at once"], "optB88-vdW": [9.6, 11.3, 12.4], "HSE06-D3(BJ)": [11.5, 12.8, "at once"], "ωB97M-V": [10.5, 12.0, 13.0]}}}}}, "precursor_on_a_layer_with_one_molecule_missing": {"SiO₂": {"note": "These take the layer as given, though r²SCAN+rVV10 doesn't show it to stay at 350 °C.", "cell": "1.45 nm², with 137 atoms in the slab and its layer, 1×1 k-points and a cutoff of 570 eV", "not_searched": ["The clean face's reaction Ir(MeCp)(chd) → Ir(MeCp)* + chd wasn't searched here."], "whole_molecule": {"shortest_distances_Å": {"its H to an inhibitor's H": 2.19}, "height_of_its_Ir_above_the_undisturbed_layer's_highest_heavy_atom_Å": 1.0, "bader_charge_of_the_bound_molecule_e": 0.01, "binding_energy_eV": {"r²SCAN+rVV10": -0.71, "rev-vdW-DF2": -0.63, "optB88-vdW": -0.94, "HSE06-D3(BJ)": -0.79, "ωB97M-V": -0.81, "spread": "0.31 eV (44%)"}, "vibrations": "estimated", "desorption": {"log10_prefactor_per_second_at_250_C": 18.3, "log10_rate_constant_per_second": {"r²SCAN+rVV10": [11.1, 12.5, "at once"], "rev-vdW-DF2": [12.1, "at once", "at once"], "optB88-vdW": [8.5, 10.3, 11.6], "HSE06-D3(BJ)": [10.2, 11.8, 12.8], "ωB97M-V": [9.9, 11.5, 12.6], "spread": [3.6, null, null]}}}, "fastest_reaction_by_r²SCAN+rVV10_at_250_C": {"equation": "O–H* + Ir(MeCp)(chd) → O–Ir(chd)* + MeCpH", "sort": "exchange of its MeCp with the face's O–H", "lengths_at_its_top_Å": {"O–H, parting": 1.29, "H–C, forming": 1.34, "Ir–O, forming": 2.19}, "reaction_energy_with_the_by_product_in_the_gas_eV": {"r²SCAN+rVV10": 1.32, "rev-vdW-DF2": 1.35, "optB88-vdW": 1.01, "HSE06-D3(BJ)": 1.4, "ωB97M-V": 1.35, "spread": "0.39 eV (30%)"}, "desorption_barrier_of_the_by_product_eV": {"r²SCAN+rVV10": 0.72, "rev-vdW-DF2": 0.68, "optB88-vdW": 0.8, "HSE06-D3(BJ)": 0.64, "ωB97M-V": 0.69, "spread": "0.16 eV (22%)"}, "vibrations": "estimated", "log10_prefactor_per_second_at_250_C": 11.7}, "other_reactions": [{"equation": "O–H* + Ir(MeCp)(chd) → O–Ir(MeCp)(chd·H)*", "notes_on_the_results": {"doubts": ["At 250 °C its product mostly falls back."]}}]}}, "comparison": {"about": "These are calculated steps on ideal slabs, and no forecast of whether or where a film grows, even where the methods agree. A rule that we built on such steps called 22 of 50 published cases of selective deposition rightly (44%), where always saying “no selectivity” gets 25. What follows comes from the same states as the rates above. The precursor's uptake is how often an empty site gains it for at least a second. Where the bound molecule stays that long, every collision is assumed to count, less any that a calculated saddle before that state turns back. Otherwise it's the collisions times the chance of its likeliest reaction that leaves its central atom there. It has a range where a product can fall back or carry that atom off, or where the whole molecule, if it ignored its neighbours, would fill most sites but leaves within a second, as the further step that uses that state up takes a second or no time. Where r²SCAN+rVV10 has a by-product leave within that second, its calculated exit is the further step, and gives no range. By our own criterion the inhibitor stays where a lone molecule takes the layer's form within 100 s at 100 Pa, and then can't return to the gas within a second. A form that loses an H to a metal, or an acidic one to a bare metallic nitride's N or a metal's adsorbed O (whose hop to the metal is assumed), stays instead unless it's over 0.2 eV uphill in free energy, with that H adsorbed or gone as H₂ at 0.1 Pa, and always where we lack the H's energy. The layer is then taken to be complete, unless heat removes one of its molecules, or takes one over the top of a scission on a metal (other than a β hydrogen's), within a second, which may only thin it, and the precursor then has no rate. Nor has it where a form that wouldn't last crosses such a top, or loses one of two fragments other than H, sooner than it returns to the gas. Otherwise, where no form stays the surface is taken to be clean, though a few molecules may still break there, and where only another form does, whose layer wasn't calculated, the precursor has no rate. A layer is full by our own cut-off on what a further molecule gains, and a missing molecule's site is as it was before the inhibitor came. Further bonds, cross-links and reactions of a molecule's leftover ligands are left out, and only a few sorts of loss were searched. A form that has given off a by-product is assumed not to return, though on a hydroxylated oxide it might, by taking a neighbouring OH's proton.", "the_inhibitor's_fate": {"Ru(0001)": {"note": "These leave out a possible way of decomposing, which wasn't searched.", "r²SCAN+rVV10": ["thins or decomposes", "thins or decomposes", "thins or decomposes"], "rev-vdW-DF2": ["thins or decomposes", "thins or decomposes", "thins or decomposes"], "optB88-vdW": ["thins or decomposes", "thins or decomposes", "thins or decomposes"]}, "SiO₂": {"r²SCAN+rVV10": ["stays", "stays", "is thinned by heat"], "rev-vdW-DF2": ["stays", "stays", "is thinned by heat"], "optB88-vdW": ["stays", "stays", "is thinned by heat"], "HSE06-D3(BJ)": ["stays", "stays", "is thinned by heat"], "ωB97M-V": ["stays", "stays", "is thinned by heat"]}}, "log10_of_the_precursor's_uptake_on_Ru(0001)_over_that_on_SiO₂": {"without the inhibitor": {"r²SCAN+rVV10": ["4.3 to 6.3", "4.7 to 8.7", "4.9 to 8.1"], "rev-vdW-DF2": ["4.9 to 7.7", "5.1 to 9.1", "5.3 to 7.6"], "optB88-vdW": ["0.0 to 2.9", "1.8 to 5.3", "2.5 to 4.5"], "spread": [3.8, 3.6]}}, "at_250_C": {"the inhibitor": "By r²SCAN+rVV10, on Ru(0001) the inhibitor thins or decomposes, and on SiO₂ it stays. On Ru(0001) heat breaks up a better-held molecule of the layer in very roughly 10^-11 s (C₅H₁₄NSi* → CH₂* + C₄H₁₂NSi*, -0.7 eV), though its fragments may rejoin. What that leaves can differ from the calculated gap. On Ru(0001) H₂ removes a better-held molecule of the layer in about 10^-3 s (C₅H₁₄NSi* + H₂ → SiMe₃(NMe₂) + H*, +0.6 eV), which may only thin it, as it's crowded. What that leaves can differ from the calculated gap. On SiO₂ the inhibitor's own barrier is rough, as its top is no saddle. On SiO₂ heat removes a better-held molecule of the layer in very roughly 10^1 s (C₃H₉OSi* + H* → C₃H₁₀OSi, +2.2 eV), but that uses up the acidic H, and so only thins it. What that leaves can differ from the calculated gap. On SiO₂ one more molecule would still lower the free energy, by about 0.5 eV. On SiO₂ our full layer is denser than most measured trimethylsilyl layers on silica, so a real one may block far less.", "without the inhibitor": "By r²SCAN+rVV10, on Ru(0001) the precursor binds by 3.7 eV and stays, and is assumed to be taken up at every collision, which is an upper limit, as any barrier on its way in is left out. On Ru(0001) its bound state already has a bond far longer than in the gas, and so is partly reacted. On SiO₂ the precursor is taken up by reacting (O–H* + Ir(MeCp)(chd) → O–Ir(MeCp)(chd·H)* (one of its paths)), at about 10^-5 s⁻¹, or at about 10^-1 s⁻¹ if the product of another path (O–H* + Ir(MeCp)(chd) → O–Ir(MeCp)(chd·H)* (one of its paths)), which can fall back, is used up at once. Its calculated uptake is at least tenfold faster on Ru(0001) by all 3 methods."}}}